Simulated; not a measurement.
{"formula": "Sm2Ru3Ge5", "space_group": "Ibam", "property": "electric field gradients and quadrupole couplings", "method": {"name": "r²SCAN", "program": "our DFT code", "known_error": "In our tests on 74 crystals, 83 quadrupole couplings of various elements lay typically 10% from the measured ones, and within 25% four times in five, though small ones can be far off."}, "notes": ["The gradients are for atoms at rest. Vzz is the tensor's principal value of largest size. A coupling is the size of eQVzz/h, for the isotope's tabulated quadrupole moment Q (Stone, IAEA, INDC(NDS)-0833, 2021). A site's number counts its element's sites in the structure's order.", "In our tests on five metals of lanthanides with 4f in the core, each relaxed in both codes, our DFT code's and VASP's gradients at atoms other than the lanthanide and Pt differed by up to a quarter, and small ones and their asymmetries by more.", "Any hyperfine field from the 4f moments of Sm is left out.", "The remaining notes are on the crystal's structure and ground state.", "Sm is calculated as trivalent, with its 4f electrons held in the core, so their moment and levels are left out. Its PAW file is pslibrary's, regenerated with an added f projector that was set by agreement with VASP."], "caution": "Some of these results are doubtful; see the notes after them.", "values": {"sites": {"Sm": {"Vzz_1e21_V_per_m2": null}, "Ru1": {"Vzz_1e21_V_per_m2": 6.24, "asymmetry": 0.67, "isotope": "101Ru", "quadrupole_coupling_size_MHz": 69.4, "highest_NQR_line_MHz": 19.4}, "Ru2": {"Vzz_1e21_V_per_m2": -4.37, "asymmetry": 0.61, "isotope": "101Ru", "quadrupole_coupling_size_MHz": 48.6, "highest_NQR_line_MHz": 13.7}, "Ge1": {"Vzz_1e21_V_per_m2": -14.6, "asymmetry": 0.43, "Vzz_axis": "along b", "isotope": "73Ge", "quadrupole_coupling_size_MHz": 69.4, "highest_NQR_line_MHz": 11.4}, "Ge2": {"Vzz_1e21_V_per_m2": 10.8, "asymmetry": 0.63, "Vzz_axis": "at 70° to its shortest bond (to Ru)", "isotope": "73Ge", "quadrupole_coupling_size_MHz": 51.0, "highest_NQR_line_MHz": 8.21}, "Ge3": {"Vzz_1e21_V_per_m2": -13.7, "asymmetry": 0.55, "Vzz_axis": "at 19° to its shortest bond (to Ru)", "isotope": "73Ge", "quadrupole_coupling_size_MHz": 64.9, "highest_NQR_line_MHz": 10.6}}}, "structure": {"cell": {"a": 9.889, "b": 12.436, "c": 5.812}, "sites": [["Sm", "8j", 0.2314, 0.3629, 0], ["Ru", "4a", 0, 0, 0.25], ["Ru", "8j", 0.093, 0.6462, 0], ["Ge", "4b", 0.5, 0, 0.25], ["Ge", "8g", 0, 0.2093, 0.25], ["Ge", "8j", 0.1719, 0.0904, 0]], "relaxed_in": "r²SCAN", "starting_structure": "a calculated one from the Materials Project"}, "ground_state": {"method": "r²SCAN", "program": "our DFT code", "energy_above_hull_meV_per_atom": 0, "magnetic_order_without_4f_moments": "none"}, "notes_on_the_results": {"notes": ["In 10²¹ V/m², Vzz comes out as +5.74 (asymmetry 0.45) at Sm. That isn't given as a value, since the 4f electrons are frozen as a round shell, which leaves out their own gradient.", "By Löwdin's projections, Ge1's p orbital along the axis of Vzz holds 1.06 electrons, and the two across it 0.85 each on average; Ge2's p orbital along the axis of Vzz holds 0.81 electrons, and the two across it 0.98 each on average; Ge3's p orbital along the axis of Vzz holds 1.06 electrons, and the two across it 0.87 each on average. These counts move charge from anions to cations, so they compare only between sites with like neighbours, and to about 0.03 electron. In our tests such counts followed large changes of a gradient, but not always those of about 10%.", "At Ru1 and Ru2, a coarser mesh of k-points may change the gradient by up to a quarter, or by 0.04 × 10²¹ V/m² where it is small.", "The remaining notes are on the crystal's structure and ground state.", "Learned potentials relaxed some other structures of this formula and put them higher, and DFT didn't calculate them, so one may still be lower."]}, "run_times": {"this_property": ["Our DFT code, r²SCAN single point with electric field gradients, 2 runs (20 atoms): 20 s (288 k-points) and 40 s (576 k-points) on 16 vCPUs (AMD EPYC).", "Our DFT code, r²SCAN single point (20 atoms, 288 k-points): 32 s on 16 vCPUs (AMD EPYC).", "Together these used 25 vCPU-minutes."]}}